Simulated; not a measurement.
{"material": "amorphous Si₀.₇Ba₀.₃O₁.₇ on GaN", "family": "amorphous insulators on GaN and silicon carbide", "design": {"channel": "GaN", "host": "Si", "guest": "Ba", "share": 0.3, "nitrogen": 0}, "what": "one periodic stack of amorphous Si₀.₇Ba₀.₃O₁.₇ and GaN(0001), with two interfaces", "formula": "Ba13Ga120H18N120O82Si30", "method": "Quenched from the melt with the learned potential PET-MAD, and partly relaxed in r²SCAN with the channel's inner planes held. The barriers use this stack's line-up, HSE06 edges for the channel, and dielectric-dependent PBE0 edges for the vibrating glass. The channel is two mirrored halves, whose backs are capped with hydrogen and face each other across a gap.", "check_against_measurements": {"summary": "Barriers for holes were compared with 18 photoemission values from three groups, mostly of simple oxides on GaN. A change of insulator within one group's values was 0.63 eV off, against 1.03 eV for predicting no change, but among the metal oxides alone it was hardly better than predicting no change. Barriers for electrons failed the same check (1.6 eV off, no better than no change), and oxynitrides, the interface's own dipole and the other properties are unchecked.", "properties": {"barrier for holes": {"bar": "missed, with an error in a change of 0.63 eV, where 0.5 was allowed and predicting no change gives 1.03", "least_change_taken_as_resolved": "0.65 eV"}}, "failed": {"barrier for electrons": "an error in a change of 1.63 eV, against a bar of 0.50 and 1.60 for predicting no change"}}, "known_limit": "Against 12 measured cases on GaN and SiC, ten of this method's conduction edges were within about 0.8 eV, as often high as low. MgO's was about 3 eV too low, and that of an oxide of Al and Ti 1.5 eV too high. So a change in the barrier for electrons between insulators was no better than predicting none.", "caveats": ["By our own rule, a cell is partly crystallised if its cations' strongest Bragg peak is over half a perfect crystal's. Glassy ones have 0.15 to 0.4 of it, and some lie between.", "The hybrid's gaps of these glasses can miss those of real films by about 2 eV either way. Silica's is 9.9 eV against a measured 8.9 (Afanas'ev and Stesmans, 2000), and MgO's barriers on GaN are 2.3 eV for holes and 0.1 for electrons, against a measured 1.2 and 2.8 (Supardan and colleagues, 2019)."], "against_photoemission": "This very pair wasn't compared. In the check's SiO₂ on GaN, the barrier for holes is within 0.1 eV of the median of 2 series of measurements (whose values span 1.2 eV). This design may miss by another amount.", "quench_ps": 13.8, "partly_crystallised": false, "strongest_bragg_peak_of_the_cations": 0.193, "barriers_ev": {"electrons": 2.872, "holes": 1.643}, "r2scan_gap_at_one_k_point_ev": 1.683, "largest_force_left_ev_angstrom": 0.116, "structure_from_learned_potential": {"lattice_angstrom": [[9.567, 5.524, 0.0], [-9.567, 5.524, 0.0], [0.0, 0.0, 50.025]], "sites_fractional": [["Ga", 0.9978, 0.4997, 0.5619], ["Ga", 0.1568, 0.8267, 0.5601], ["Ga", 0.9942, 0.9969, 0.5592], ["Ga", 0.1643, 0.3301, 0.5632], ["Ga", 0.3343, 0.6738, 0.5631], ["Ga", 0.3245, 0.1615, 0.5621], ["Ga", 0.4973, 0.4988, 0.5609], ["Ga", 0.6633, 0.8314, 0.5592], ["Ga", 0.5018, 0.0006, 0.5608], ["Ga", 0.6611, 0.3314, 0.5604], ["Ga", 0.8267, 0.6643, 0.5588], ["Ga", 0.8308, 0.1695, 0.5598], ["N", 0.164, 0.6632, 0.5486], ["N", 0.3285, 0.9957, 0.5495], ["N", 0.1616, 0.1643, 0.548], ["N", 0.3299, 0.5019, 0.5502], ["N", 0.4981, 0.8332, 0.5474], ["N", 0.4929, 0.3287, 0.5488], ["N", 0.663, 0.6642, 0.5466], ["N", 0.8291, 0.0016, 0.548], ["N", 0.6635, 0.1673, 0.547], ["N", 0.8305, 0.4997, 0.5483], ["N", 0.9927, 0.8301, 0.5462], ["N", 0.0021, 0.3352, 0.5485], ["Ga", 0.1666, 0.6656, 0.5094], ["Ga", 0.3329, 0.9997, 0.5096], ["Ga", 0.1665, 0.1671, 0.5092], ["Ga", 0.3324, 0.5006, 0.5102], ["Ga", 0.4991, 0.8329, 0.5089], ["Ga", 0.499, 0.3326, 0.5094], ["Ga", 0.6662, 0.6662, 0.5082], ["Ga", 0.8328, 0.0004, 0.5088], ["Ga", 0.6662, 0.1665, 0.5086], ["Ga", 0.8335, 0.4999, 0.509], ["Ga", 0.9992, 0.8329, 0.508], ["Ga", 0.0013, 0.334, 0.5095], ["N", 0.0, 0.5, 0.4962], ["N", 0.1667, 0.8333, 0.4962], ["N", 0.0, 0.0, 0.4962], ["N", 0.1667, 0.3333, 0.4962], ["N", 0.3333, 0.6667, 0.4962], ["N", 0.3333, 0.1667, 0.4962], ["N", 0.5, 0.5, 0.4962], ["N", 0.6667, 0.8333, 0.4962], ["N", 0.5, 0.0, 0.4962], ["N", 0.6667, 0.3333, 0.4962], ["N", 0.8333, 0.6667, 0.4962], ["N", 0.8333, 0.1667, 0.4962], ["Ga", 0.0, 0.5, 0.457], ["Ga", 0.1667, 0.8333, 0.457], ["Ga", 0.0, 0.0, 0.457], ["Ga", 0.1667, 0.3333, 0.457], ["Ga", 0.3333, 0.6667, 0.457], ["Ga", 0.3333, 0.1667, 0.457], ["Ga", 0.5, 0.5, 0.457], ["Ga", 0.6667, 0.8333, 0.457], ["Ga", 0.5, 0.0, 0.457], ["Ga", 0.6667, 0.3333, 0.457], ["Ga", 0.8333, 0.6667, 0.457], ["Ga", 0.8333, 0.1667, 0.457], ["N", 0.1667, 0.6667, 0.4442], ["N", 0.3333, 1.0, 0.4442], ["N", 0.1667, 0.1667, 0.4442], ["N", 0.3333, 0.5, 0.4442], ["N", 0.5, 0.8333, 0.4442], ["N", 0.5, 0.3333, 0.4442], ["N", 0.6667, 0.6667, 0.4442], ["N", 0.8333, 1.0, 0.4442], ["N", 0.6667, 0.1667, 0.4442], ["N", 0.8333, 0.5, 0.4442], ["N", 0.0, 0.8333, 0.4442], ["N", 1.0, 0.3333, 0.4442], ["Ga", 0.1667, 0.6667, 0.4051], ["Ga", 0.3333, 1.0, 0.4051], ["Ga", 0.1667, 0.1667, 0.4051], ["Ga", 0.3333, 0.5, 0.4051], ["Ga", 0.5, 0.8333, 0.4051], ["Ga", 0.5, 0.3333, 0.4051], ["Ga", 0.6667, 0.6667, 0.4051], ["Ga", 0.8333, 1.0, 0.4051], ["Ga", 0.6667, 0.1667, 0.4051], ["Ga", 0.8333, 0.5, 0.4051], ["Ga", 0.0, 0.8333, 0.4051], ["Ga", 1.0, 0.3333, 0.4051], ["N", 0.0, 0.5, 0.3923], ["N", 0.1667, 0.8333, 0.3923], ["N", 0.0, 0.0, 0.3923], ["N", 0.1667, 0.3333, 0.3923], ["N", 0.3333, 0.6667, 0.3923], ["N", 0.3333, 0.1667, 0.3923], ["N", 0.5, 0.5, 0.3923], ["N", 0.6667, 0.8333, 0.3923], ["N", 0.5, 0.0, 0.3923], ["N", 0.6667, 0.3333, 0.3923], ["N", 0.8333, 0.6667, 0.3923], ["N", 0.8333, 0.1667, 0.3923], ["Ga", 0.0, 0.5, 0.3532], ["Ga", 0.1667, 0.8333, 0.3532], ["Ga", 0.0, 0.0, 0.3532], ["Ga", 0.1667, 0.3333, 0.3532], ["Ga", 0.3333, 0.6667, 0.3532], ["Ga", 0.3333, 0.1667, 0.3532], ["Ga", 0.5, 0.5, 0.3532], ["Ga", 0.6667, 0.8333, 0.3532], ["Ga", 0.5, 0.0, 0.3532], ["Ga", 0.6667, 0.3333, 0.3532], ["Ga", 0.8333, 0.6667, 0.3532], ["Ga", 0.8333, 0.1667, 0.3532], ["N", 0.1667, 0.6667, 0.3404], ["N", 0.3333, 1.0, 0.3404], ["N", 0.1667, 0.1667, 0.3404], ["N", 0.3333, 0.5, 0.3404], ["N", 0.5, 0.8333, 0.3404], ["N", 0.5, 0.3333, 0.3404], ["N", 0.6667, 0.6667, 0.3404], ["N", 0.8333, 1.0, 0.3404], ["N", 0.6667, 0.1667, 0.3404], ["N", 0.8333, 0.5, 0.3404], ["N", 0.0, 0.8333, 0.3404], ["N", 1.0, 0.3333, 0.3404], ["H", 0.3333, 1.0, 0.32], ["H", 0.1667, 0.1667, 0.32], ["H", 0.3333, 0.5, 0.32], ["H", 0.5, 0.8333, 0.32], ["H", 0.6667, 0.6667, 0.32], ["H", 0.6667, 0.1667, 0.32], ["H", 0.8333, 0.5, 0.32], ["H", 0.0, 0.8333, 0.32], ["H", 1.0, 0.3333, 0.32], ["Ga", 0.0018, 0.4955, 0.0001], ["Ga", 0.169, 0.8288, 0.0016], ["Ga", 0.0043, 0.9922, 0.9981], ["Ga", 0.1626, 0.3299, 0.9981], ["Ga", 0.3342, 0.6622, 0.0015], ["Ga", 0.3382, 0.1648, 0.9983], ["Ga", 0.4995, 0.4971, 0.0002], ["Ga", 0.6672, 0.8294, 0.0013], ["Ga", 0.4965, 0.9937, 0.9991], ["Ga", 0.6674, 0.3306, 0.006], ["Ga", 0.8352, 0.666, 0.0001], ["Ga", 0.8318, 0.1584, 0.0012], ["N", 0.1676, 0.6614, 0.0134], ["N", 0.3339, 0.9988, 0.013], ["N", 0.1697, 0.1645, 0.0103], ["N", 0.3299, 0.4922, 0.0132], ["N", 0.5009, 0.8333, 0.0134], ["N", 0.501, 0.3323, 0.0131], ["N", 0.6677, 0.6613, 0.0135], ["N", 0.8384, 0.9939, 0.0126], ["N", 0.6632, 0.1614, 0.013], ["N", 0.8348, 0.4975, 0.0126], ["N", 0.0022, 0.8295, 0.014], ["N", 0.9962, 0.3263, 0.0133], ["Ga", 0.167, 0.6662, 0.0522], ["Ga", 0.3335, 0.0003, 0.0517], ["Ga", 0.1668, 0.1663, 0.0505], ["Ga", 0.3323, 0.4984, 0.0518], ["Ga", 0.5001, 0.8337, 0.0521], ["Ga", 0.4985, 0.3334, 0.0524], ["Ga", 0.667, 0.6658, 0.052], ["Ga", 0.8348, 0.9986, 0.0517], ["Ga", 0.6659, 0.1644, 0.0525], ["Ga", 0.8352, 0.5016, 0.0523], ["Ga", 0.0003, 0.8337, 0.0521], ["Ga", 0.0002, 0.3326, 0.0519], ["N", 0.0, 0.5, 0.0647], ["N", 0.1667, 0.8333, 0.0647], ["N", 0.0, 0.0, 0.0647], ["N", 0.1667, 0.3333, 0.0647], ["N", 0.3333, 0.6667, 0.0647], ["N", 0.3333, 0.1667, 0.0647], ["N", 0.5, 0.5, 0.0647], ["N", 0.6667, 0.8333, 0.0647], ["N", 0.5, 0.0, 0.0647], ["N", 0.6667, 0.3333, 0.0647], ["N", 0.8333, 0.6667, 0.0647], ["N", 0.8333, 0.1667, 0.0647], ["Ga", 0.0, 0.5, 0.1038], ["Ga", 0.1667, 0.8333, 0.1038], ["Ga", 0.0, 0.0, 0.1038], ["Ga", 0.1667, 0.3333, 0.1038], ["Ga", 0.3333, 0.6667, 0.1038], ["Ga", 0.3333, 0.1667, 0.1038], ["Ga", 0.5, 0.5, 0.1038], ["Ga", 0.6667, 0.8333, 0.1038], ["Ga", 0.5, 0.0, 0.1038], ["Ga", 0.6667, 0.3333, 0.1038], ["Ga", 0.8333, 0.6667, 0.1038], ["Ga", 0.8333, 0.1667, 0.1038], ["N", 0.1667, 0.6667, 0.1166], ["N", 0.3333, 1.0, 0.1166], ["N", 0.1667, 0.1667, 0.1166], ["N", 0.3333, 0.5, 0.1166], ["N", 0.5, 0.8333, 0.1166], ["N", 0.5, 0.3333, 0.1166], ["N", 0.6667, 0.6667, 0.1166], ["N", 0.8333, 1.0, 0.1166], ["N", 0.6667, 0.1667, 0.1166], ["N", 0.8333, 0.5, 0.1166], ["N", 0.0, 0.8333, 0.1166], ["N", 1.0, 0.3333, 0.1166], ["Ga", 0.1667, 0.6667, 0.1558], ["Ga", 0.3333, 1.0, 0.1558], ["Ga", 0.1667, 0.1667, 0.1558], ["Ga", 0.3333, 0.5, 0.1558], ["Ga", 0.5, 0.8333, 0.1558], ["Ga", 0.5, 0.3333, 0.1558], ["Ga", 0.6667, 0.6667, 0.1558], ["Ga", 0.8333, 1.0, 0.1558], ["Ga", 0.6667, 0.1667, 0.1558], ["Ga", 0.8333, 0.5, 0.1558], ["Ga", 0.0, 0.8333, 0.1558], ["Ga", 1.0, 0.3333, 0.1558], ["N", 0.0, 0.5, 0.1685], ["N", 0.1667, 0.8333, 0.1685], ["N", 0.0, 0.0, 0.1685], ["N", 0.1667, 0.3333, 0.1685], ["N", 0.3333, 0.6667, 0.1685], ["N", 0.3333, 0.1667, 0.1685], ["N", 0.5, 0.5, 0.1685], ["N", 0.6667, 0.8333, 0.1685], ["N", 0.5, 0.0, 0.1685], ["N", 0.6667, 0.3333, 0.1685], ["N", 0.8333, 0.6667, 0.1685], ["N", 0.8333, 0.1667, 0.1685], ["Ga", 0.0, 0.5, 0.2077], ["Ga", 0.1667, 0.8333, 0.2077], ["Ga", 0.0, 0.0, 0.2077], ["Ga", 0.1667, 0.3333, 0.2077], ["Ga", 0.3333, 0.6667, 0.2077], ["Ga", 0.3333, 0.1667, 0.2077], ["Ga", 0.5, 0.5, 0.2077], ["Ga", 0.6667, 0.8333, 0.2077], ["Ga", 0.5, 0.0, 0.2077], ["Ga", 0.6667, 0.3333, 0.2077], ["Ga", 0.8333, 0.6667, 0.2077], ["Ga", 0.8333, 0.1667, 0.2077], ["N", 0.1667, 0.6667, 0.2205], ["N", 0.3333, 1.0, 0.2205], ["N", 0.1667, 0.1667, 0.2205], ["N", 0.3333, 0.5, 0.2205], ["N", 0.5, 0.8333, 0.2205], ["N", 0.5, 0.3333, 0.2205], ["N", 0.6667, 0.6667, 0.2205], ["N", 0.8333, 1.0, 0.2205], ["N", 0.6667, 0.1667, 0.2205], ["N", 0.8333, 0.5, 0.2205], ["N", 0.0, 0.8333, 0.2205], ["N", 1.0, 0.3333, 0.2205], ["H", 0.3333, 1.0, 0.2409], ["H", 0.1667, 0.1667, 0.2409], ["H", 0.3333, 0.5, 0.2409], ["H", 0.5, 0.8333, 0.2409], ["H", 0.6667, 0.6667, 0.2409], ["H", 0.6667, 0.1667, 0.2409], ["H", 0.8333, 0.5, 0.2409], ["H", 0.0, 0.8333, 0.2409], ["H", 1.0, 0.3333, 0.2409], ["O", 0.3312, 0.7697, 0.7905], ["Si", 0.054, 0.9779, 0.6567], ["O", 0.4998, 0.2612, 0.7789], ["O", 0.066, 0.2213, 0.7945], ["O", 0.6483, 0.2336, 0.9444], ["Si", 0.0175, 0.8098, 0.9533], ["O", 0.6565, 0.7336, 0.802], ["Si", 0.7503, 0.1646, 0.9405], ["O", 0.5306, 0.0029, 0.5969], ["O", 0.6508, 0.4773, 0.8505], ["Si", 0.1688, 0.0447, 0.7083], ["O", 0.7677, 0.1558, 0.8769], ["O", 0.6349, 0.789, 0.9659], ["O", 0.6206, 0.6794, 0.6411], ["Ba", 0.8581, 0.2941, 0.7848], ["Ba", 0.8013, 0.9898, 0.7116], ["Si", 0.6505, 0.0047, 0.8872], ["O", 0.1232, 0.3219, 0.9622], ["O", 0.7762, 0.8981, 0.7611], ["Si", 0.0033, 0.1246, 0.8202], ["O", 0.144, 0.4892, 0.9207], ["O", 0.4528, 0.9877, 0.7564], ["Si", 0.5809, 0.3927, 0.7568], ["Si", 0.494, 0.6526, 0.9539], ["O", 0.5339, 0.0701, 0.7085], ["O", 0.1736, 0.3073, 0.5995], ["Ba", 0.5124, 0.4448, 0.9061], ["Si", 0.8641, 0.3207, 0.6704], ["Si", 0.4768, 0.1262, 0.947], ["O", 0.6588, 0.8046, 0.5953], ["Si", 0.236, 0.2288, 0.6177], ["O", 0.3577, 0.6587, 0.9653], ["Si", 0.2716, 0.1853, 0.8525], ["O", 0.0292, 0.3724, 0.8746], ["Ba", 0.1372, 0.6559, 0.6399], ["O", 0.3381, 0.726, 0.5985], ["O", 0.1859, 0.0132, 0.677], ["O", 0.6827, 0.3268, 0.5968], ["O", 0.0773, 0.774, 0.5937], ["O", 0.9713, 0.9534, 0.5951], ["O", 0.0144, 0.8384, 0.6384], ["O", 0.8827, 0.1874, 0.674], ["O", 0.4793, 0.455, 0.7538], ["O", 0.8941, 0.9631, 0.8115], ["O", 0.318, 0.3027, 0.8739], ["O", 0.3785, 0.0208, 0.8051], ["Si", 0.8963, 0.6196, 0.7756], ["Si", 0.667, 0.3455, 0.8506], ["Ba", 0.2375, 0.2215, 0.7631], ["O", 0.2049, 0.6482, 0.8781], ["O", 0.9849, 0.7506, 0.868], ["O", 0.3553, 0.2299, 0.823], ["Si", 0.0832, 0.5144, 0.8923], ["O", 0.3325, 0.9108, 0.6331], ["Ba", 0.1457, 0.7295, 0.835], ["O", 0.3125, 0.0649, 0.8647], ["O", 0.4631, 0.99, 0.9623], ["O", 0.2579, 0.8322, 0.7231], ["O", 0.1082, 0.1133, 0.842], ["O", 0.5306, 0.8538, 0.6384], ["O", 0.8267, 0.3705, 0.8486], ["O", 0.3192, 0.0886, 0.7237], ["Ba", 0.1895, 0.3599, 0.6746], ["Si", 0.3398, 0.9087, 0.7808], ["O", 0.0256, 0.7974, 0.9208], ["O", 0.1914, 0.8919, 0.769], ["Si", 0.4602, 0.1898, 0.8083], ["O", 0.0036, 0.4812, 0.9642], ["O", 0.0599, 0.8997, 0.7243], ["O", 0.6026, 0.2375, 0.8245], ["O", 0.8361, 0.1988, 0.5962], ["Ba", 0.4868, 0.1813, 0.639], ["O", 0.6791, 0.8841, 0.8795], ["Si", 0.9312, 0.6792, 0.8967], ["O", 0.9659, 0.4733, 0.5988], ["Si", 0.4457, 0.098, 0.8838], ["O", 0.9049, 0.2734, 0.9296], ["O", 0.8695, 0.6814, 0.9641], ["O", 0.8958, 0.76, 0.7855], ["Si", 0.9737, 0.8194, 0.6069], ["O", 0.5788, 0.2507, 0.8772], ["O", 0.4929, 0.9798, 0.8798], ["Ba", 0.7932, 0.8676, 0.9251], ["O", 0.596, 0.316, 0.7303], ["O", 0.4929, 0.5108, 0.9637], ["O", 0.5359, 0.5205, 0.5966], ["O", 0.7732, 0.6444, 0.9019], ["O", 0.1001, 0.1106, 0.6364], ["Si", 0.3945, 0.9934, 0.7266], ["O", 0.7984, 0.3117, 0.6396], ["Si", 0.824, 0.3309, 0.6075], ["Si", 0.8878, 0.2719, 0.859], ["O", 0.7307, 0.3042, 0.6884], ["O", 0.8092, 0.6841, 0.6015], ["O", 0.4129, 0.091, 0.9161], ["O", 0.7719, 0.2155, 0.737], ["O", 0.9918, 0.6597, 0.7476], ["O", 0.1364, 0.1666, 0.7144], ["O", 0.0136, 0.9532, 0.9619], ["O", 0.1573, 0.8161, 0.9649], ["Si", 0.0474, 0.3907, 0.9455], ["O", 0.9133, 0.1907, 0.8345], ["O", 0.738, 0.4957, 0.7677], ["O", 0.6667, 0.031, 0.92], ["O", 0.3453, 0.3111, 0.641], ["O", 0.9562, 0.5443, 0.9004], ["O", 0.5027, 0.6691, 0.9223], ["Si", 0.6454, 0.6666, 0.6097], ["O", 0.4011, 0.1945, 0.9632], ["O", 0.3025, 0.1547, 0.5986], ["O", 0.9577, 0.5577, 0.7969], ["O", 0.9213, 0.9504, 0.6728], ["O", 0.0092, 0.4616, 0.6736], ["O", 0.5929, 0.7957, 0.6862], ["Ba", 0.319, 0.7805, 0.9238], ["Si", 0.6682, 0.2312, 0.7173], ["Si", 0.1191, 0.8123, 0.7405], ["O", 0.3534, 0.6087, 0.66], ["Ba", 0.8025, 0.0167, 0.6329], ["O", 0.7736, 0.0997, 0.9672], ["Si", 0.5156, 0.7256, 0.6589], ["Ba", 0.7519, 0.7368, 0.85], ["Si", 0.4299, 0.8705, 0.6161], ["Si", 0.8033, 0.8411, 0.7883], ["Ba", 0.4989, 0.7015, 0.7639]]}, "structure_after_r2scan": {"lattice_angstrom": [[9.567, 5.524, 0.0], [-9.567, 5.524, 0.0], [0.0, 0.0, 50.025]], "sites_fractional": [["Ga", 0.002, 0.5024, 0.5616], ["Ga", 0.1618, 0.83, 0.56], ["Ga", 0.9985, 0.9997, 0.5591], ["Ga", 0.1692, 0.3334, 0.5629], ["Ga", 0.3387, 0.6773, 0.5631], ["Ga", 0.3296, 0.1648, 0.5617], ["Ga", 0.5024, 0.5023, 0.5611], ["Ga", 0.6673, 0.834, 0.5592], ["Ga", 0.5062, 0.0034, 0.5606], ["Ga", 0.6654, 0.334, 0.5605], ["Ga", 0.8313, 0.6672, 0.5589], ["Ga", 0.8348, 0.1722, 0.5597], ["N", 0.1681, 0.6662, 0.5486], ["N", 0.3328, 0.9985, 0.5494], ["N", 0.1657, 0.1669, 0.5479], ["N", 0.3349, 0.5054, 0.5502], ["N", 0.5023, 0.8358, 0.5473], ["N", 0.4976, 0.3323, 0.5487], ["N", 0.6676, 0.6671, 0.5466], ["N", 0.8332, 0.0042, 0.548], ["N", 0.6678, 0.1702, 0.5469], ["N", 0.8343, 0.5024, 0.5483], ["N", 0.9969, 0.8326, 0.5463], ["N", 0.0061, 0.3377, 0.5483], ["Ga", 0.1671, 0.666, 0.5094], ["Ga", 0.3335, 0.0001, 0.5096], ["Ga", 0.1669, 0.1674, 0.5091], ["Ga", 0.3332, 0.5011, 0.5103], ["Ga", 0.4996, 0.8332, 0.5089], ["Ga", 0.4996, 0.3331, 0.5094], ["Ga", 0.6667, 0.6665, 0.5083], ["Ga", 0.8332, 0.0008, 0.5089], ["Ga", 0.6666, 0.1669, 0.5086], ["Ga", 0.8338, 0.5003, 0.509], ["Ga", 0.9995, 0.8331, 0.5081], ["Ga", 0.0018, 0.3343, 0.5094], ["N", 0.0, 0.5, 0.4962], ["N", 0.1667, 0.8333, 0.4962], ["N", 0.0, 0.0, 0.4962], ["N", 0.1667, 0.3333, 0.4962], ["N", 0.3333, 0.6667, 0.4962], ["N", 0.3333, 0.1667, 0.4962], ["N", 0.5, 0.5, 0.4962], ["N", 0.6667, 0.8333, 0.4962], ["N", 0.5, 0.0, 0.4962], ["N", 0.6667, 0.3333, 0.4962], ["N", 0.8333, 0.6667, 0.4962], ["N", 0.8333, 0.1667, 0.4962], ["Ga", 0.0, 0.5, 0.457], ["Ga", 0.1667, 0.8333, 0.457], ["Ga", 0.0, 0.0, 0.457], ["Ga", 0.1667, 0.3333, 0.457], ["Ga", 0.3333, 0.6667, 0.457], ["Ga", 0.3333, 0.1667, 0.457], ["Ga", 0.5, 0.5, 0.457], ["Ga", 0.6667, 0.8333, 0.457], ["Ga", 0.5, 0.0, 0.457], ["Ga", 0.6667, 0.3333, 0.457], ["Ga", 0.8333, 0.6667, 0.457], ["Ga", 0.8333, 0.1667, 0.457], ["N", 0.1667, 0.6667, 0.4442], ["N", 0.3333, 1.0, 0.4442], ["N", 0.1667, 0.1667, 0.4442], ["N", 0.3333, 0.5, 0.4442], ["N", 0.5, 0.8333, 0.4442], ["N", 0.5, 0.3333, 0.4442], ["N", 0.6667, 0.6667, 0.4442], ["N", 0.8333, 1.0, 0.4442], ["N", 0.6667, 0.1667, 0.4442], ["N", 0.8333, 0.5, 0.4442], ["N", 0.0, 0.8333, 0.4442], ["N", 1.0, 0.3333, 0.4442], ["Ga", 0.1667, 0.6667, 0.4051], ["Ga", 0.3333, 1.0, 0.4051], ["Ga", 0.1667, 0.1667, 0.4051], ["Ga", 0.3333, 0.5, 0.4051], ["Ga", 0.5, 0.8333, 0.4051], ["Ga", 0.5, 0.3333, 0.4051], ["Ga", 0.6667, 0.6667, 0.4051], ["Ga", 0.8333, 1.0, 0.4051], ["Ga", 0.6667, 0.1667, 0.4051], ["Ga", 0.8333, 0.5, 0.4051], ["Ga", 0.0, 0.8333, 0.4051], ["Ga", 1.0, 0.3333, 0.4051], ["N", 0.0, 0.5, 0.3923], ["N", 0.1667, 0.8333, 0.3923], ["N", 0.0, 0.0, 0.3923], ["N", 0.1667, 0.3333, 0.3923], ["N", 0.3333, 0.6667, 0.3923], ["N", 0.3333, 0.1667, 0.3923], ["N", 0.5, 0.5, 0.3923], ["N", 0.6667, 0.8333, 0.3923], ["N", 0.5, 0.0, 0.3923], ["N", 0.6667, 0.3333, 0.3923], ["N", 0.8333, 0.6667, 0.3923], ["N", 0.8333, 0.1667, 0.3923], ["Ga", 0.0, 0.5, 0.3532], ["Ga", 0.1667, 0.8333, 0.3532], ["Ga", 0.0, 0.0, 0.3532], ["Ga", 0.1667, 0.3333, 0.3532], ["Ga", 0.3333, 0.6667, 0.3532], ["Ga", 0.3333, 0.1667, 0.3532], ["Ga", 0.5, 0.5, 0.3532], ["Ga", 0.6667, 0.8333, 0.3532], ["Ga", 0.5, 0.0, 0.3532], ["Ga", 0.6667, 0.3333, 0.3532], ["Ga", 0.8333, 0.6667, 0.3532], ["Ga", 0.8333, 0.1667, 0.3532], ["N", 0.1667, 0.6667, 0.3404], ["N", 0.3333, 1.0, 0.3404], ["N", 0.1667, 0.1667, 0.3404], ["N", 0.3333, 0.5, 0.3404], ["N", 0.5, 0.8333, 0.3404], ["N", 0.5, 0.3333, 0.3404], ["N", 0.6667, 0.6667, 0.3404], ["N", 0.8333, 1.0, 0.3404], ["N", 0.6667, 0.1667, 0.3404], ["N", 0.8333, 0.5, 0.3404], ["N", 0.0, 0.8333, 0.3404], ["N", 1.0, 0.3333, 0.3404], ["H", 0.3333, 1.0, 0.32], ["H", 0.1667, 0.1667, 0.32], ["H", 0.3333, 0.5, 0.32], ["H", 0.5, 0.8333, 0.32], ["H", 0.6667, 0.6667, 0.32], ["H", 0.6667, 0.1667, 0.32], ["H", 0.8333, 0.5, 0.32], ["H", 0.0, 0.8333, 0.32], ["H", 1.0, 0.3333, 0.32], ["Ga", 0.0, 0.4972, 0.0005], ["Ga", 0.1674, 0.8302, 0.001], ["Ga", 0.0029, 0.9938, 0.9981], ["Ga", 0.1617, 0.3333, 0.9976], ["Ga", 0.3332, 0.6643, 0.0013], ["Ga", 0.3373, 0.1673, 0.9983], ["Ga", 0.4988, 0.4995, 0.0001], ["Ga", 0.6662, 0.8311, 0.0013], ["Ga", 0.4952, 0.9957, 0.9988], ["Ga", 0.6671, 0.3324, 0.0053], ["Ga", 0.8341, 0.6674, 1.0], ["Ga", 0.8309, 0.1603, 0.001], ["N", 0.1668, 0.6636, 0.0133], ["N", 0.3325, 0.0002, 0.0127], ["N", 0.1686, 0.1673, 0.01], ["N", 0.3293, 0.4944, 0.013], ["N", 0.5, 0.8354, 0.0133], ["N", 0.5007, 0.3344, 0.0129], ["N", 0.667, 0.6634, 0.0134], ["N", 0.8372, 0.9958, 0.0125], ["N", 0.6623, 0.1628, 0.0128], ["N", 0.8336, 0.4995, 0.0129], ["N", 0.0015, 0.8312, 0.0139], ["N", 0.9957, 0.3279, 0.0133], ["Ga", 0.167, 0.6667, 0.052], ["Ga", 0.3332, 0.0002, 0.0515], ["Ga", 0.1666, 0.1669, 0.0504], ["Ga", 0.332, 0.4986, 0.0517], ["Ga", 0.4999, 0.834, 0.052], ["Ga", 0.4986, 0.3337, 0.0523], ["Ga", 0.6669, 0.6661, 0.0519], ["Ga", 0.8346, 0.9989, 0.0516], ["Ga", 0.6657, 0.1646, 0.0523], ["Ga", 0.8348, 0.5017, 0.0523], ["Ga", 0.0003, 0.8337, 0.052], ["Ga", 0.0002, 0.3326, 0.0518], ["N", 0.0, 0.5, 0.0647], ["N", 0.1667, 0.8333, 0.0647], ["N", 0.0, 0.0, 0.0647], ["N", 0.1667, 0.3333, 0.0647], ["N", 0.3333, 0.6667, 0.0647], ["N", 0.3333, 0.1667, 0.0647], ["N", 0.5, 0.5, 0.0647], ["N", 0.6667, 0.8333, 0.0647], ["N", 0.5, 0.0, 0.0647], ["N", 0.6667, 0.3333, 0.0647], ["N", 0.8333, 0.6667, 0.0647], ["N", 0.8333, 0.1667, 0.0647], ["Ga", 0.0, 0.5, 0.1038], ["Ga", 0.1667, 0.8333, 0.1038], ["Ga", 0.0, 0.0, 0.1038], ["Ga", 0.1667, 0.3333, 0.1038], ["Ga", 0.3333, 0.6667, 0.1038], ["Ga", 0.3333, 0.1667, 0.1038], ["Ga", 0.5, 0.5, 0.1038], ["Ga", 0.6667, 0.8333, 0.1038], ["Ga", 0.5, 0.0, 0.1038], ["Ga", 0.6667, 0.3333, 0.1038], ["Ga", 0.8333, 0.6667, 0.1038], ["Ga", 0.8333, 0.1667, 0.1038], ["N", 0.1667, 0.6667, 0.1166], ["N", 0.3333, 1.0, 0.1166], ["N", 0.1667, 0.1667, 0.1166], ["N", 0.3333, 0.5, 0.1166], ["N", 0.5, 0.8333, 0.1166], ["N", 0.5, 0.3333, 0.1166], ["N", 0.6667, 0.6667, 0.1166], ["N", 0.8333, 1.0, 0.1166], ["N", 0.6667, 0.1667, 0.1166], ["N", 0.8333, 0.5, 0.1166], ["N", 0.0, 0.8333, 0.1166], ["N", 1.0, 0.3333, 0.1166], ["Ga", 0.1667, 0.6667, 0.1558], ["Ga", 0.3333, 1.0, 0.1558], ["Ga", 0.1667, 0.1667, 0.1558], ["Ga", 0.3333, 0.5, 0.1558], ["Ga", 0.5, 0.8333, 0.1558], ["Ga", 0.5, 0.3333, 0.1558], ["Ga", 0.6667, 0.6667, 0.1558], ["Ga", 0.8333, 1.0, 0.1558], ["Ga", 0.6667, 0.1667, 0.1558], ["Ga", 0.8333, 0.5, 0.1558], ["Ga", 0.0, 0.8333, 0.1558], ["Ga", 1.0, 0.3333, 0.1558], ["N", 0.0, 0.5, 0.1685], ["N", 0.1667, 0.8333, 0.1685], ["N", 0.0, 0.0, 0.1685], ["N", 0.1667, 0.3333, 0.1685], ["N", 0.3333, 0.6667, 0.1685], ["N", 0.3333, 0.1667, 0.1685], ["N", 0.5, 0.5, 0.1685], ["N", 0.6667, 0.8333, 0.1685], ["N", 0.5, 0.0, 0.1685], ["N", 0.6667, 0.3333, 0.1685], ["N", 0.8333, 0.6667, 0.1685], ["N", 0.8333, 0.1667, 0.1685], ["Ga", 0.0, 0.5, 0.2077], ["Ga", 0.1667, 0.8333, 0.2077], ["Ga", 0.0, 0.0, 0.2077], ["Ga", 0.1667, 0.3333, 0.2077], ["Ga", 0.3333, 0.6667, 0.2077], ["Ga", 0.3333, 0.1667, 0.2077], ["Ga", 0.5, 0.5, 0.2077], ["Ga", 0.6667, 0.8333, 0.2077], ["Ga", 0.5, 0.0, 0.2077], ["Ga", 0.6667, 0.3333, 0.2077], ["Ga", 0.8333, 0.6667, 0.2077], ["Ga", 0.8333, 0.1667, 0.2077], ["N", 0.1667, 0.6667, 0.2205], ["N", 0.3333, 1.0, 0.2205], ["N", 0.1667, 0.1667, 0.2205], ["N", 0.3333, 0.5, 0.2205], ["N", 0.5, 0.8333, 0.2205], ["N", 0.5, 0.3333, 0.2205], ["N", 0.6667, 0.6667, 0.2205], ["N", 0.8333, 1.0, 0.2205], ["N", 0.6667, 0.1667, 0.2205], ["N", 0.8333, 0.5, 0.2205], ["N", 0.0, 0.8333, 0.2205], ["N", 1.0, 0.3333, 0.2205], ["H", 0.3333, 1.0, 0.2409], ["H", 0.1667, 0.1667, 0.2409], ["H", 0.3333, 0.5, 0.2409], ["H", 0.5, 0.8333, 0.2409], ["H", 0.6667, 0.6667, 0.2409], ["H", 0.6667, 0.1667, 0.2409], ["H", 0.8333, 0.5, 0.2409], ["H", 0.0, 0.8333, 0.2409], ["H", 1.0, 0.3333, 0.2409], ["O", 0.3435, 0.7805, 0.7893], ["Si", 0.0704, 0.9903, 0.6566], ["O", 0.5219, 0.2756, 0.7785], ["O", 0.0764, 0.2342, 0.7931], ["O", 0.652, 0.2444, 0.9464], ["Si", 0.0125, 0.8113, 0.9529], ["O", 0.6695, 0.7497, 0.8005], ["Si", 0.754, 0.1763, 0.9404], ["O", 0.54, 0.0092, 0.5966], ["O", 0.6654, 0.4901, 0.8465], ["Si", 0.1879, 0.0649, 0.7077], ["O", 0.7781, 0.1672, 0.8758], ["O", 0.6342, 0.7941, 0.9657], ["O", 0.6332, 0.6875, 0.6413], ["Ba", 0.8702, 0.3108, 0.7849], ["Ba", 0.8158, 0.0037, 0.7112], ["Si", 0.6568, 0.0199, 0.8864], ["O", 0.1267, 0.3379, 0.9616], ["O", 0.7954, 0.9149, 0.7603], ["Si", 0.0169, 0.1397, 0.8192], ["O", 0.1405, 0.5094, 0.9212], ["O", 0.4664, 0.9979, 0.7552], ["Si", 0.5998, 0.4075, 0.7565], ["Si", 0.4928, 0.6579, 0.9538], ["O", 0.5501, 0.0861, 0.7076], ["O", 0.1847, 0.3154, 0.5992], ["Ba", 0.5121, 0.4506, 0.9075], ["Si", 0.8786, 0.3309, 0.67], ["Si", 0.4797, 0.1357, 0.9472], ["O", 0.6681, 0.8099, 0.5953], ["Si", 0.2488, 0.2381, 0.6172], ["O", 0.3569, 0.6649, 0.9651], ["Si", 0.2882, 0.2073, 0.8508], ["O", 0.0372, 0.3869, 0.8753], ["Ba", 0.1487, 0.6651, 0.6394], ["O", 0.3475, 0.7335, 0.5985], ["O", 0.2053, 0.0311, 0.6765], ["O", 0.6905, 0.332, 0.5969], ["O", 0.0888, 0.7837, 0.594], ["O", 0.9804, 0.9601, 0.5952], ["O", 0.0257, 0.8482, 0.6387], ["O", 0.8961, 0.197, 0.6736], ["O", 0.498, 0.4698, 0.7539], ["O", 0.9069, 0.977, 0.8114], ["O", 0.3371, 0.3299, 0.871], ["O", 0.3929, 0.0332, 0.8039], ["Si", 0.9143, 0.637, 0.7746], ["Si", 0.6806, 0.3588, 0.8494], ["Ba", 0.256, 0.236, 0.7632], ["O", 0.2006, 0.6654, 0.8782], ["O", 0.9803, 0.7627, 0.8673], ["O", 0.3707, 0.2446, 0.8213], ["Si", 0.0801, 0.5293, 0.8922], ["O", 0.346, 0.9195, 0.6334], ["Ba", 0.1477, 0.75, 0.8342], ["O", 0.3264, 0.0881, 0.8643], ["O", 0.4635, 0.9969, 0.9618], ["O", 0.2708, 0.8491, 0.7215], ["O", 0.125, 0.1315, 0.8406], ["O", 0.5449, 0.8626, 0.6378], ["O", 0.8404, 0.3839, 0.8473], ["O", 0.3372, 0.1061, 0.7232], ["Ba", 0.2042, 0.3709, 0.6737], ["Si", 0.3536, 0.9202, 0.7797], ["O", 0.0174, 0.8017, 0.9204], ["O", 0.2066, 0.9069, 0.7679], ["Si", 0.476, 0.2016, 0.8075], ["O", 0.9925, 0.4832, 0.9647], ["O", 0.0762, 0.9209, 0.7237], ["O", 0.6129, 0.2412, 0.825], ["O", 0.8436, 0.2042, 0.5961], ["Ba", 0.4996, 0.192, 0.6388], ["O", 0.6778, 0.8936, 0.8796], ["Si", 0.925, 0.6876, 0.8956], ["O", 0.9735, 0.4795, 0.5985], ["Si", 0.4587, 0.1193, 0.8831], ["O", 0.9064, 0.2859, 0.9289], ["O", 0.8651, 0.6831, 0.9639], ["O", 0.9101, 0.7743, 0.7852], ["Si", 0.9837, 0.8269, 0.6072], ["O", 0.5938, 0.2717, 0.877], ["O", 0.5017, 0.9989, 0.8784], ["Ba", 0.7924, 0.876, 0.9247], ["O", 0.6125, 0.3318, 0.7297], ["O", 0.4916, 0.516, 0.9636], ["O", 0.5463, 0.5269, 0.5966], ["O", 0.7664, 0.6519, 0.9008], ["O", 0.114, 0.12, 0.6358], ["Si", 0.41, 0.0082, 0.7255], ["O", 0.8093, 0.3185, 0.6395], ["Si", 0.8324, 0.3368, 0.6074], ["Si", 0.9003, 0.2857, 0.8584], ["O", 0.7487, 0.3192, 0.6883], ["O", 0.8196, 0.6912, 0.6018], ["O", 0.4253, 0.1114, 0.9156], ["O", 0.7869, 0.2297, 0.7369], ["O", 0.0049, 0.679, 0.7461], ["O", 0.1589, 0.1887, 0.7141], ["O", 0.0095, 0.9547, 0.9619], ["O", 0.1531, 0.8178, 0.9643], ["Si", 0.0461, 0.4034, 0.9454], ["O", 0.9309, 0.208, 0.8342], ["O", 0.7575, 0.5083, 0.7675], ["O", 0.6685, 0.0467, 0.9193], ["O", 0.3591, 0.3223, 0.6401], ["O", 0.9461, 0.5501, 0.8988], ["O", 0.5006, 0.6741, 0.9222], ["Si", 0.6554, 0.6728, 0.6099], ["O", 0.398, 0.1984, 0.9631], ["O", 0.3138, 0.1625, 0.5983], ["O", 0.9818, 0.5784, 0.7954], ["O", 0.9408, 0.9657, 0.6733], ["O", 0.0243, 0.471, 0.6728], ["O", 0.6088, 0.8091, 0.6859], ["Ba", 0.329, 0.7926, 0.9228], ["Si", 0.6842, 0.2462, 0.7169], ["Si", 0.134, 0.831, 0.7393], ["O", 0.3673, 0.6206, 0.6601], ["Ba", 0.8163, 0.0246, 0.6329], ["O", 0.7802, 0.1081, 0.9664], ["Si", 0.5296, 0.7365, 0.659], ["Ba", 0.7424, 0.7427, 0.8491], ["Si", 0.4416, 0.8782, 0.6162], ["Si", 0.8188, 0.8568, 0.7877], ["Ba", 0.5149, 0.7174, 0.7623]]}, "definitions": "The barrier for holes is the channel's valence edge less the insulator's, and that for electrons is the insulator's conduction edge less the channel's. By our own rule, the glass's valence edge passes over one filled level for every 20 anions, which in oxides usually puts it 0.2 to 0.7 eV under the highest, and with nitrogen can put it further. Its conduction edge passes over up to as many empty levels that are spread over fewer than ten atoms.", "run_times": ["r²SCAN and HSE06 on the channel's crystal (4 atoms): 11 s on 16 vCPUs (Intel Xeon).", "melt, quench and vibrations of the glass with PET-MAD, 6 runs (108 atoms): 2,152 to 2,339 s each on 4 vCPUs (AMD EPYC).", "r²SCAN relaxation of the glass in the DFT code, 6 runs (108 atoms): 234 to 599 s each on 16 vCPUs (AMD EPYC).", "levels of the glass in the DFT code, once with HSE06 and twice with dielectric-dependent PBE0, 6 runs (108 atoms): 282 to 669 s each on 16 vCPUs (AMD EPYC, Intel Xeon).", "melt and quench of the insulator on the channel with PET-MAD, 10 runs (293 atoms): 601 to 5,399 s each on 16 vCPUs (AMD EPYC, Intel Xeon).", "r²SCAN relaxation of the stack in the DFT code, 10 runs (383 atoms): 411 to 1,844 s each on 16 vCPUs (AMD EPYC, Intel Xeon)."]}